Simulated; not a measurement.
{"formula": "DyHoO2Te", "space_group": "P2_1/m", "property": "effective masses", "method": {"name": "r²SCAN without spin–orbit coupling or phonons, as the bare bands' conductivity masses, averaged over each edge's carriers at 300 K", "program": "Our DFT code and BoltzTraP2 26.3.1", "known_error": "We have no test with 4f electrons in the core, and in our tests against HSE06 with spin–orbit coupling, r²SCAN's mean masses were 8% off for the electrons of 12 semiconductors and 13% off for the holes of nine, which were mostly too light."}, "notes": ["A carrier's mass is the harmonic mean over directions.", "The distance to the next band is the least at one k-point, among the states within 0.1 eV of the edge.", "Spin–orbit coupling on its heavy atoms can change the masses markedly.", "Real 4f levels, which are left out, can lie within the gap, and then take the place of a band edge.", "Coordinates of k are in the reciprocal axes of the conventional cell.", "The remaining notes are on the crystal's structure and ground state.", "Dy and Ho are calculated as trivalent, with their 4f electrons held in the core, so those moments and levels are left out. Their PAW files are pslibrary's, regenerated with an added f projector that was set by agreement with VASP.", "The gap in r²SCAN is usually too narrow, but the 4f levels that are left out, above all Pr's and Tb's, can really lie inside a wide gap, and make the real one narrower still.", "With spin–orbit coupling a gap in r²SCAN is usually too narrow, so it needn't be nearer the real one than the gap without.", "The ground state's values with spin–orbit coupling are our DFT code's without it, plus the changes that VASP finds in r²SCAN, since our DFT code can't add it with our PAW files that hold 4f electrons in the core."], "caution": "The crystal's structure or ground state is in some doubt; see the notes after the results.", "structure": {"cell": {"a": 6.74, "b": 4.039, "c": 7.683, "beta": 106.46}, "sites": [["Dy", "2e", 0.1675, 0.25, 0.4213], ["Ho", "2e", 0.1617, 0.25, 0.9114], ["O", "2e", 0.9814, 0.25, 0.6233], ["O", "2e", 0.9928, 0.25, 0.1206], ["Te", "2e", 0.5474, 0.25, 0.2594]], "relaxed_in": "r²SCAN", "starting_structure": "a calculated one from the Alexandria database"}, "values": {"electron_mass_mₑ": 0.65, "electron_masses_by_direction_mₑ": {"at 12° from [10−1]": 0.42, "along b": 0.85, "at 20° from [101]": 0.95}, "electron_density_of_states_mass_mₑ": 1.1, "effective_density_of_conduction_states_at_300_K_per_cm3": 2.9e+19, "conduction_bottom_at": "near k = (0.5, 0.44, −0.5)", "distance_to_the_next_conduction_band_eV": 0.0, "hole_mass_mₑ": 0.57, "hole_masses_by_direction_mₑ": {"along b": 0.21, "at 7° from c": 2.0, "at 7° from the normal to the bc plane": 10}, "hole_density_of_states_mass_mₑ": 2.1, "effective_density_of_valence_states_at_300_K_per_cm3": 7.6e+19, "valence_top_at": "near k = (0.24, 0, −0.1)", "distance_to_the_next_valence_band_eV": 0.24}, "ground_state": {"method": "r²SCAN", "program": "our DFT code", "energy_above_hull_meV_per_atom": 0, "magnetic_order_without_4f_moments": "none"}, "notes_on_the_results": {"notes": ["The remaining notes are on the crystal's structure and ground state.", "The ground state's band edges weren't searched for again with spin–orbit coupling, so its gap with that may be too wide."]}, "run_times": {"this_property": ["Our DFT code, r²SCAN single point with band energies, 3 runs (10 atoms, 50 k-points): from 10 s (bands at 1 k-point) to 21 s (bands at 75 k-points) on 4 vCPUs (Intel Xeon), summing to 48 s.", "Our DFT code, r²SCAN single point with band energies, 4 runs (10 atoms, 50 k-points): from 14 s (bands at 252 k-points) to 27 s (bands at 320 k-points) on 16 vCPUs (Intel Xeon), summing to 83 s.", "BoltzTraP2, band interpolation and Boltzmann transport (10 atoms, 4 bands, 578 irreducible k-points): 30 s on 4 vCPUs (AMD EPYC).", "Together these used 27 vCPU-minutes."]}}